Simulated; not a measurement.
{"formula": "Ca2ScSbO6", "space_group": "P2_1/m", "property": "spin–orbit splittings at the band edges", "method": {"name": "r²SCAN with spin–orbit coupling", "program": "dft", "known_error": "In our tests on 11 semiconductors with no atom heavier than tellurium, r²SCAN's split-off energies were typically 5% under the measured ones (in Carrier and Wei, arXiv:cond-mat/0403409), while its gaps are usually too narrow, and its spin splittings have had only one test against measurement (Sakano et al., arXiv:1205.3005)."}, "notes": ["The bands, and so the gap, were made self-consistent with spin–orbit coupling, with no atom moved.", "The crystal has an inversion, which with time reversal keeps every level twofold, so no band's spins are split.", "Coordinates of k are in the reciprocal axes of the conventional cell.", "The remaining notes are on the crystal's structure and ground state.", "The gap in r²SCAN is typically 20 to 30% too narrow, by our tests."], "caution": "The crystal's structure or ground state is in some doubt; see the notes after the results.", "structure": {"cell": {"a": 5.497, "b": 7.847, "c": 5.662, "beta": 89.98}, "sites": [["Ca", "2e", 0.0175, 0.25, 0.5605], ["Ca", "2e", 0.4971, 0.25, 0.0439], ["Sc", "2a", 0, 0, 0], ["Sb", "2d", 0.5, 0, 0.5], ["O", "2e", 0.6037, 0.25, 0.4657], ["O", "2e", 0.906, 0.25, 0.9635], ["O", "4f", 0.2123, 0.0514, 0.3081], ["O", "4f", 0.3113, 0.0507, 0.7865]], "relaxed_in": "r²SCAN", "starting_structure": "a calculated one from the Open Quantum Materials Database"}, "values": {"r²SCAN_gap_without_the_coupling_eV": 3.65, "r²SCAN_gap_with_the_coupling_eV": 3.66, "valence_top_at": "zone-boundary point k = (0, 0, 0.5)", "conduction_bottom_at": "Γ", "valence_spin_splitting_meV": 0, "valence_spin_splitting_coefficient_α_eV_Å": 0, "conduction_spin_splitting_meV": 0, "conduction_spin_splitting_coefficient_α_eV_Å": 0}, "ground_state": {"method": "r²SCAN", "program": "dft", "energy_above_hull_meV_per_atom": 31, "magnetic_order": "none"}, "notes_on_the_results": {"notes": ["Without the coupling, neither edge is a threefold level that lies clear of the other bands, so no split-off energy is given.", "The remaining notes are on the crystal's structure and ground state.", "The crystal lies 31 meV per atom above another structure of this formula, one from the Materials Project in space group P2_1/c."]}, "run_times": {"this_property": ["r²SCAN+SOC single point with band energies (20 atoms, 36 k-points, with a search for the band edges over many further k-points): 20 s on 16 vCPUs (AMD EPYC)."]}}